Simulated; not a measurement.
{"material": "amorphous B₀.₈Ge₀.₂O₁.₃₇N₀.₁₅ on InGaAs₂", "family": "amorphous insulators on silicon, germanium and other cubic channels", "design": {"channel": "InGaAs2", "host": "B", "guest": "Ge", "share": 0.2, "nitrogen": 0.1}, "what": "one cell of amorphous B₀.₈Ge₀.₂O₁.₃₇N₀.₁₅", "formula": "B40Ge10N8O68", "method": "Quenched from the melt with the learned potential PET-MAD, which also gave the vibrations, and relaxed with its cell in r²SCAN (our DFT code). The gap with vibrations is from one snapshot, so its difference from the gap at rest is noisy. A gap is at Γ. It passes over one filled level for every 20 anions, and up to as many empty ones that are spread over fewer than ten atoms. The optical permittivity is from r²SCAN in VASP.", "check_against_measurements": {"summary": "This method failed its check, against internal photoemission from one group on 12 channels and photoemission from seven groups on silicon. Between channels, a change in the insulator's conduction edge over the channel's valence edge was 0.68 eV off (root mean square), where 0.5 was allowed and predicting no change gives 0.70. A change of insulator was 0.69 eV off for electrons, against 0.64, and 0.87 for holes, against 0.92. Without silica, both were about twice as far off as predicting no change. Against internal photoemission, the conduction edges of insulators other than silica lay 0.5 eV too low on silicon, on average, and 0.5 eV too high on germanium. Barriers for holes were 0.7 eV too high on average, and Al₂O₃'s and HfO₂'s on silicon 0.9 to 2.3 eV too high. Nine of the alloy channels weren't compared, SiGe among them. The channel's gap, which the barrier for electrons subtracts, is unchecked, as are the density, the permittivity and the bonds.", "properties": {}}, "caveats": ["By our own rule, a cell is partly crystallised if its cations' strongest Bragg peak is over half a perfect crystal's. Glassy ones have 0.15 to 0.4 of it, and some lie between.", "The hybrid's gaps of these glasses can miss those of real films by about 2 eV either way. Silica's is 9.9 eV against a measured 8.9 (Afanas'ev and Stesmans, 2000)."], "quench_ps": 14.1, "partly_crystallised": false, "density_g_cm3": 2.259, "optical_permittivity_zz": 2.209, "gap_ev": {"r2scan": 5.022, "hse06": 6.118, "dielectric_dependent_pbe0": 8.963, "dielectric_dependent_pbe0_with_vibrations": 8.62}, "cations": {"B": {"anions_around": 3.05, "median_bond_angstrom": 1.371}, "Ge": {"anions_around": 4.0, "median_bond_angstrom": 1.761}}, "largest_force_left_ev_angstrom": 0.043, "structure_from_learned_potential": {"lattice_angstrom": [[12.063, 0.0, 0.0], [0.0, 12.063, 0.0], [0.0, 0.0, 12.063]], "sites_fractional": [["O", 0.5991, 0.0244, 0.3185], ["O", 0.86, 0.9782, 0.248], ["Ge", 0.7616, 0.9407, 0.8074], ["O", 0.9443, 0.3281, 0.5738], ["B", 0.7203, 0.0005, 0.0294], ["Ge", 0.4494, 0.3165, 0.7802], ["O", 0.0229, 0.029, 0.8144], ["B", 0.2108, 0.6684, 0.6447], ["B", 0.5415, 0.1345, 0.6516], ["O", 0.4466, 0.8665, 0.7035], ["O", 0.8683, 0.2524, 0.2551], ["O", 0.9414, 0.8301, 0.6406], ["B", 0.717, 0.7243, 0.7979], ["B", 0.8576, 0.3192, 0.1645], ["O", 0.6489, 0.0863, 0.669], ["B", 0.1183, 0.272, 0.9798], ["O", 0.7728, 0.4658, 0.7844], ["Ge", 0.993, 0.6019, 0.5702], ["N", 0.2897, 0.535, 0.3256], ["B", 0.0465, 0.3786, 0.5815], ["O", 0.53, 0.3814, 0.883], ["O", 0.9099, 0.4192, 0.1595], ["O", 0.8006, 0.2929, 0.0705], ["B", 0.9455, 0.0828, 0.753], ["O", 0.4523, 0.2147, 0.3534], ["O", 0.2184, 0.3159, 0.241], ["B", 0.2644, 0.8566, 0.5616], ["O", 0.967, 0.446, 0.7836], ["O", 0.7953, 0.216, 0.625], ["O", 0.1337, 0.3337, 0.6363], ["O", 0.8112, 0.1095, 0.3857], ["B", 0.5184, 0.4438, 0.1357], ["B", 0.0536, 0.9232, 0.8444], ["O", 0.0186, 0.5802, 0.1782], ["O", 0.0896, 0.8481, 0.7648], ["O", 0.5702, 0.5397, 0.1739], ["B", 0.7066, 0.7464, 0.2957], ["B", 0.0417, 0.7938, 0.6783], ["O", 0.4546, 0.0613, 0.6756], ["O", 0.6022, 0.4773, 0.6797], ["N", 0.6997, 0.8238, 0.733], ["O", 0.1544, 0.1518, 0.5665], ["B", 0.6316, 0.9337, 0.3819], ["O", 0.6517, 0.2408, 0.9553], ["B", 0.4296, 0.1981, 0.4638], ["O", 0.2351, 0.0969, 0.3945], ["O", 0.3348, 0.2085, 0.5195], ["O", 0.1862, 0.8536, 0.4811], ["B", 0.7538, 0.1235, 0.6762], ["O", 0.6878, 0.247, 0.3268], ["B", 0.5867, 0.334, 0.9678], ["O", 0.5845, 0.3811, 0.0699], ["B", 0.875, 0.4966, 0.7448], ["O", 0.6826, 0.9744, 0.9261], ["B", 0.0599, 0.787, 0.9901], ["B", 0.7697, 0.9295, 0.2155], ["O", 0.4995, 0.5467, 0.3565], ["O", 0.4462, 0.6732, 0.7288], ["O", 0.2423, 0.5611, 0.6644], ["O", 0.3552, 0.4166, 0.7301], ["O", 0.7274, 0.9199, 0.1106], ["N", 0.2873, 0.7618, 0.6347], ["O", 0.2254, 0.5074, 0.09], ["B", 0.257, 0.2087, 0.8501], ["B", 0.8958, 0.0227, 0.3609], ["N", 0.6118, 0.9118, 0.4904], ["O", 0.4155, 0.4101, 0.162], ["B", 0.7338, 0.2123, 0.0287], ["Ge", 0.8679, 0.8148, 0.5131], ["O", 0.2111, 0.1915, 0.7493], ["N", 0.9232, 0.6802, 0.4607], ["O", 0.147, 0.1344, 0.1936], ["Ge", 0.5867, 0.1568, 0.3723], ["Ge", 0.6727, 0.8111, 0.5778], ["O", 0.0602, 0.3285, 0.9004], ["B", 0.3931, 0.579, 0.3708], ["B", 0.7946, 0.2002, 0.3232], ["B", 0.157, 0.2438, 0.1763], ["N", 0.0926, 0.6926, 0.6375], ["O", 0.1394, 0.7184, 0.0319], ["O", 0.1654, 0.7106, 0.3452], ["O", 0.6618, 0.6308, 0.7667], ["Ge", 0.1294, 0.044, 0.3077], ["O", 0.6999, 0.8651, 0.2988], ["O", 0.198, 0.1999, 0.9469], ["B", 0.2548, 0.6485, 0.3566], ["B", 0.9425, 0.5076, 0.2194], ["O", 0.5298, 0.159, 0.5141], ["B", 0.5623, 0.5906, 0.2728], ["B", 0.1647, 0.8266, 0.3708], ["O", 0.9766, 0.1783, 0.6975], ["O", 0.8957, 0.9348, 0.4431], ["O", 0.8792, 0.5722, 0.6606], ["Ge", 0.2812, 0.4428, 0.2082], ["O", 0.3248, 0.9525, 0.5762], ["N", 0.1417, 0.8991, 0.2841], ["O", 0.6108, 0.6923, 0.2879], ["O", 0.8788, 0.8816, 0.8759], ["O", 0.0582, 0.4796, 0.5308], ["O", 0.3667, 0.2304, 0.8624], ["O", 0.5337, 0.2443, 0.6922], ["O", 0.8998, 0.5317, 0.3223], ["B", 0.8796, 0.6363, 0.3606], ["B", 0.8708, 0.7785, 0.9193], ["B", 0.1603, 0.2242, 0.6553], ["O", 0.0805, 0.8919, 0.9515], ["B", 0.0238, 0.4325, 0.8813], ["O", 0.9536, 0.7405, 0.985], ["O", 0.3557, 0.6825, 0.4064], ["O", 0.4131, 0.5221, 0.5707], ["O", 0.0426, 0.5245, 0.9429], ["N", 0.8289, 0.0558, 0.7414], ["O", 0.6048, 0.6814, 0.5497], ["O", 0.751, 0.1053, 0.0602], ["B", 0.3934, 0.7668, 0.6907], ["B", 0.3372, 0.499, 0.6547], ["O", 0.7829, 0.7125, 0.8905], ["O", 0.8093, 0.7045, 0.2992], ["B", 0.9059, 0.2398, 0.6319], ["B", 0.6817, 0.5203, 0.7469], ["B", 0.2385, 0.149, 0.4921], ["B", 0.4115, 0.9622, 0.6507], ["Ge", 0.5252, 0.5946, 0.633], ["Ge", 0.1041, 0.5799, 0.0615], ["O", 0.0988, 0.2905, 0.0884], ["O", 0.9991, 0.0783, 0.3573]]}, "structure_after_r2scan": {"lattice_angstrom": [[12.22, -0.024, -0.29], [-0.024, 11.814, 0.164], [-0.29, 0.164, 12.018]], "sites_fractional": [["O", 0.5939, 0.998, 0.3974], ["O", 0.8744, 0.9829, 0.2407], ["Ge", 0.7623, 0.9442, 0.8278], ["O", 0.9303, 0.3284, 0.5608], ["B", 0.7091, 0.0142, 0.0399], ["Ge", 0.4356, 0.2995, 0.7823], ["O", 0.0205, 0.0228, 0.8076], ["B", 0.2044, 0.6658, 0.6394], ["B", 0.542, 0.1363, 0.6503], ["O", 0.4721, 0.8511, 0.6405], ["O", 0.8506, 0.2699, 0.2681], ["O", 0.9291, 0.8219, 0.6418], ["B", 0.7203, 0.7141, 0.8257], ["B", 0.8422, 0.333, 0.1717], ["O", 0.6451, 0.0775, 0.6607], ["B", 0.1264, 0.2731, 0.9699], ["O", 0.786, 0.4639, 0.7853], ["Ge", 0.9819, 0.6052, 0.5596], ["N", 0.2991, 0.5356, 0.3289], ["B", 0.0332, 0.3779, 0.5677], ["O", 0.4954, 0.3871, 0.8838], ["O", 0.9096, 0.4231, 0.1557], ["O", 0.7702, 0.3098, 0.0847], ["B", 0.9414, 0.0765, 0.7448], ["O", 0.444, 0.1823, 0.3503], ["O", 0.2336, 0.3126, 0.2408], ["B", 0.2568, 0.8541, 0.5484], ["O", 0.9788, 0.4616, 0.7714], ["O", 0.787, 0.2068, 0.6091], ["O", 0.1213, 0.3301, 0.622], ["O", 0.8124, 0.1017, 0.3797], ["B", 0.5218, 0.469, 0.1457], ["B", 0.0598, 0.9195, 0.8424], ["O", 0.052, 0.5582, 0.1754], ["O", 0.0837, 0.8384, 0.7664], ["O", 0.5703, 0.5642, 0.1936], ["B", 0.7102, 0.7552, 0.2962], ["B", 0.0346, 0.7886, 0.6768], ["O", 0.4559, 0.055, 0.6597], ["O", 0.608, 0.4689, 0.6909], ["N", 0.696, 0.8196, 0.7636], ["O", 0.1531, 0.1493, 0.5532], ["B", 0.6762, 0.9227, 0.4115], ["O", 0.6086, 0.2533, 0.9859], ["B", 0.4224, 0.1968, 0.4605], ["O", 0.2334, 0.0957, 0.3854], ["O", 0.3304, 0.212, 0.5119], ["O", 0.1788, 0.8501, 0.4684], ["B", 0.7503, 0.1153, 0.6689], ["O", 0.6737, 0.2311, 0.3252], ["B", 0.5581, 0.3571, 0.9757], ["O", 0.5742, 0.4348, 0.0563], ["B", 0.8796, 0.5004, 0.736], ["O", 0.682, 0.0016, 0.9298], ["B", 0.0737, 0.7866, 0.9974], ["B", 0.782, 0.936, 0.2141], ["O", 0.5047, 0.5577, 0.3774], ["O", 0.4458, 0.6687, 0.7259], ["O", 0.2375, 0.5556, 0.6545], ["O", 0.3383, 0.3945, 0.7188], ["O", 0.7283, 0.9225, 0.1133], ["N", 0.284, 0.761, 0.63], ["O", 0.2546, 0.5107, 0.0868], ["B", 0.2473, 0.192, 0.843], ["B", 0.9104, 0.0324, 0.3532], ["N", 0.7161, 0.8676, 0.5124], ["O", 0.4349, 0.4117, 0.1851], ["B", 0.6986, 0.2276, 0.053], ["Ge", 0.87, 0.8292, 0.5045], ["O", 0.1947, 0.1832, 0.7426], ["N", 0.9048, 0.6896, 0.451], ["O", 0.1461, 0.1386, 0.1804], ["Ge", 0.5807, 0.1449, 0.388], ["Ge", 0.6312, 0.8115, 0.6244], ["O", 0.0666, 0.329, 0.8863], ["B", 0.3965, 0.5846, 0.381], ["B", 0.7845, 0.1984, 0.3242], ["B", 0.1685, 0.2486, 0.1686], ["N", 0.0871, 0.6922, 0.6302], ["O", 0.1574, 0.7174, 0.0321], ["O", 0.1672, 0.7067, 0.3338], ["O", 0.6622, 0.621, 0.7928], ["Ge", 0.1257, 0.0437, 0.2951], ["O", 0.718, 0.8779, 0.3081], ["O", 0.1953, 0.1897, 0.9417], ["B", 0.258, 0.6491, 0.3548], ["B", 0.9596, 0.5086, 0.2114], ["O", 0.5276, 0.1842, 0.5219], ["B", 0.5631, 0.6071, 0.2951], ["B", 0.159, 0.8268, 0.3526], ["O", 0.9698, 0.1688, 0.6796], ["O", 0.9255, 0.9425, 0.4384], ["O", 0.87, 0.5737, 0.6464], ["Ge", 0.2977, 0.4422, 0.2129], ["O", 0.3196, 0.9516, 0.5628], ["N", 0.1328, 0.8998, 0.2662], ["O", 0.613, 0.7107, 0.3159], ["O", 0.8723, 0.8869, 0.9093], ["O", 0.0437, 0.483, 0.5178], ["O", 0.3591, 0.1995, 0.8524], ["O", 0.5371, 0.2336, 0.714], ["O", 0.9191, 0.5485, 0.3077], ["B", 0.8793, 0.6469, 0.3423], ["B", 0.8786, 0.7767, 0.9427], ["B", 0.1521, 0.2194, 0.6424], ["O", 0.0886, 0.8926, 0.9508], ["B", 0.0371, 0.4383, 0.8699], ["O", 0.9688, 0.7387, 0.0015], ["O", 0.3552, 0.6882, 0.4132], ["O", 0.4092, 0.5112, 0.5741], ["O", 0.0641, 0.5278, 0.9339], ["N", 0.8251, 0.0503, 0.7415], ["O", 0.5999, 0.6786, 0.5696], ["O", 0.7172, 0.1174, 0.0876], ["B", 0.3957, 0.7549, 0.6676], ["B", 0.327, 0.4865, 0.6492], ["O", 0.7964, 0.7017, 0.9115], ["O", 0.8025, 0.704, 0.2711], ["B", 0.8967, 0.234, 0.6158], ["B", 0.6887, 0.5146, 0.759], ["B", 0.234, 0.1496, 0.4802], ["B", 0.416, 0.9601, 0.6202], ["Ge", 0.5209, 0.5783, 0.6411], ["Ge", 0.1279, 0.5734, 0.0574], ["O", 0.1207, 0.3068, 0.0759], ["O", 0.0038, 0.0986, 0.3443]]}, "run_times": ["r²SCAN and HSE06 on the channel's crystal in our DFT code (8 atoms): 279 s on 16 vCPUs (AMD EPYC).", "melt, quench and vibrations of the glass with PET-MAD, 6 runs (126 atoms): 2,555 to 2,864 s each on 4 vCPUs (AMD EPYC).", "r²SCAN relaxation of the glass in our DFT code, 6 runs (126 atoms): 350 to 715 s each on 16 vCPUs (AMD EPYC, Intel Xeon).", "levels of the glass in our DFT code, once with HSE06 and twice with dielectric-dependent PBE0, 6 runs (126 atoms): 288 to 702 s each on 16 vCPUs (AMD EPYC, Intel Xeon).", "melt and quench of the insulator on the channel with PET-MAD, 10 runs (276 atoms): 742 to 2,547 s each on 16 vCPUs (AMD EPYC, Intel Xeon).", "r²SCAN relaxation of the stack in our DFT code, 10 runs (276 atoms): 318 to 1,086 s each on 16 vCPUs (AMD EPYC, Intel Xeon)."]}